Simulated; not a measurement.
{"film": "Mo", "face": "Mo(110)", "precursor": "MoOCl3", "co_reactants": ["B2H6"], "about": "A calculated cycle of thermal atomic layer deposition (ALD), in growth on one face of the film itself, so it says nothing of nucleation on another material. Its values are calculated, and use a measurement only where they say so. The precursor and the process may never have been tried, and volatility wasn't calculated. * marks an adsorbed species, (g) a gas and (s) a solid. Formulas show which atoms are joined, and no multiple bonds.", "caveat": "In rev-vdW-DF2's tests of this slab with Cl, CO and an adatom, a finer k-mesh than the energies' moved an energy of adsorption by up to 0.03 eV (1.5%), a wider cell (where the site was the same) by 0.02 eV (0.8%), and more held layers by 0.02 eV (0.9%), where the percentages are of those energies' mean size.", "series": ["Thermal ALD on Mo(110) with B2H6, in which the metal's precursor changes", "Thermal ALD on Mo(110) from MoOCl3, in which the co-reactant changes", "Thermal ALD from MoOCl3 and B2H6, in which the film or its face changes"], "conditions": "MoOCl3 at 10 Pa for 2 s, then B2H6 at 100 Pa for 10 s, each followed by 5 s in vacuum. Single MoOCl3 units are in equilibrium with larger molecules, which are taken to land as such units with no barrier. Single BH3 units are in equilibrium with larger molecules, which are taken to land as such units with no barrier.", "method": {"slab": "The slab was cut from the crystal at rev-vdW-DF2's lattice (a = 3.149 Å), and is 6.7 Å thick, with its lowest 50% of atoms held.", "dft": "Plane-wave PAW DFT in our DFT code. Each adsorbed fragment and each step was calculated alone on a slab about 11 to 14 Å wide. Learned potentials proposed poses and paths, and rev-vdW-DF2 gave the structures and the adsorbates' harmonic vibrations. r²SCAN+rVV10, optB88-vdW and RPBE are single points on those. optB88-vdW is close kin to rev-vdW-DF2, so their agreement shows little. RPBE has no dispersion, and can leave a molecule unbound on those structures, which acts as a false barrier to its landing, so its kinetics means little for bulky precursors.", "network": "The steps were listed by rule: the loss of each ligand, the scissions of small fragments, chosen transfers of H and of ligands, and the ways to volatile products. A step outside that list may be faster. A metal complex or silane that any of our cycles doses is taken only in the pose in which it lands, even where a step makes it on the face. Some have a form that is lower by 0.2 to about 2 eV, so such a step can be far too slow.", "rates": "Harmonic transition-state theory, on the adsorbates' own modes less a saddle's lowest, with those under 50 cm⁻¹ raised to that, and ideal gases with their full entropy. There's no tunnelling, and equivalent paths count once. Diffusion and a molecule's landing in its adsorbed state are assumed to have no barrier. An atom joins or leaves a solid, with no barrier, as a bare adatom. On a flat face a lone one usually lies well above the solid, so the last ligand may leave more easily at a real step or island. A metal atom can also do so with one of the face's O, as at a kink, and in a further run with one halogen. Either can give etching, which may or may not be real. Where DFT's layers of a compound film's own elements, or of Al or Zn, gather into islands, atoms also pass straight between those and the solids, which can speed etching as well as growth, though a step's values are a lone adatom's. Other atoms first have to leave theirs.", "simulation": "Our own mean-field rate equations, with 15 sites a nm² and nothing fitted to measurements, ran from the clean face for up to 100 cycles. Residues can go on building up for thousands, so even a growth that isn't marked as still changing may later fall, or stop. By-products never return, one with a metal, Si or B but no C or H leaves no faster than its vapour pressure in that functional allows (where it isn't also a reactant, and the calculated solids and 100 Pa of O2 can make it up; RPBE's is often many powers of ten above the others', and can give false etching), and the face keeps its structure. In a cycle, residues stay on top and block the face, and a solid that their chemical potentials favour is only noted. The precursor was also run by itself, on the steps that all its cycles on this face share, and once more with its metal's carbides, nitrides, oxides and phosphides free to grow and one atomic layer of the film within reach. Any carbon of its own can also become graphite, with no barrier, in a third such run, and in no other. In those three its own O, and its N except on a nitride, are crowded as its other fragments are. No other solid has a surface of its own, so the model can miss the growth of an oxide that ends a real window. The cycles ended sooner only where they repeated exactly, or were very slow to integrate. Any others are marked as still changing if their deposit varied by over 5% plus 0.005 atoms a nm² in the last 30, unless they swing. A swing's mean can depend on the time steps. Si or B that nothing takes up stays adsorbed, so its dose limits itself by assumption. Bare foreign adatoms that are under 1e-20 a site name no solid, unless the face also holds islands of them, or bare carbon chains.", "crowding": "A fragment's binding weakens as in DFT's layers of it, or of one with the same two or more atoms other than H, and steeply beyond the densest, which a small cell can make too sharp for a large ligand. Any other, and NH3, is raised by the layer's spreading pressure times its van der Waals footprint, and if it's volatile by at most its binding. Any attraction in DFT's layers is left out, unless single atoms gather into islands. A gas with a calculated vapour pressure counts as volatile above 1e-4 Pa, a sharp switch that can itself start or stop the growth. Only this cycle's own layers lend their curves, so another cycle on this face may crowd the same fragment differently. A molecule that may lie on top of the layer takes almost no room, so one that evaporates slowly can pile up past a layer. A metal complex's saddle is raised as its reactants are, and any other by the mean of its two sides. There are no hydrogen bonds between unlike species, so NH3 and H2O are hindered too much. In 5678 of our rev-vdW-DF2 calculations of a fragment or a saddle in a layer of another, made after this rule was chosen, the mean rise was 0.52 eV, and 0.80 eV by this rule, whose mean error was 0.50 eV (77% of the rises' mean size). 40% of those layers were of O, CO, Cl or F, and 75% on pure metals. A full layer can jam, since a step's products need their whole size in it, which can give a false lack of growth. Growth can be very sensitive to those sizes: making one residue 7% smaller cut one cycle's a hundredfold, and giving fragments that differ only in H their own sizes, in place of one, moved some onsets by over 200 K, in several functionals alike. The model also assumes that H crowds only H, that bare metal atoms crowd only each other, that a co-reactant's own O, N, halogen, Si, B, Al or Zn species crowd only each other (but for O beside a halide or oxide precursor), and that all the rest crowd each other. In DFT's layers those groups do crowd each other. The assumption stands in for a real layer's defects and for reactions on top of it, so the groups' amounts can add up to more than a real face holds. One further run has a single group. B with one or two H or halogens and no layer of its own is assumed to be crowded as B is, since by its footprint a full layer of B could never leave."}, "checks_against_measurements": ["This model missed our pass mark against published processes (70% of each outcome right, and temperatures within 50 K, better than guessing their median and 75% in order). So did an earlier version, whose cases guided its changes. It ran at its own doses, on flat faces, and is fitted to no case, but wasn't built blind to any. Growth counted, self-limited or not, at any temperature that the paper tried, unless one foreign solid stayed favoured. The figures are rev-vdW-DF2's. Its new cases are too few for a pass. Of 6 processes that grew the metal, it grew it in 3, but all of those are just old cases with one more dose. In 6 that grew an oxide or a nitride, it grew no metal, but nothing else either. For 7 precursors, its temperatures of decomposition were a mean 219 K from the published ones (42% of the absolute temperature; +162 K with its sign), or 120 K (23%; +40 K) if their carbon can become graphite, against 85 K for guessing their median. Many of the published ones are only upper bounds, and one is disputed. On the old cases, which are no test of the changes, it grew the metal in 19 of the 24 that did (RPBE in 4, and rev-vdW-DF2 in 2 if every adsorbate crowds every other), and wrongly in 3 of the 11 that didn't. It was off by 78 K (16%; +58 K) in 18 lowest reported temperatures of growth, against 47 K for guessing, and by 267 K (50%; +255 K) in 8 of decomposition, or 126 K (24%; +37 K) with graphite, against 86 K. Temperatures outside 50 to 650 °C count as those ends, and without graphite 9 of the 15 precursors didn't decompose below 650 °C. Most of the processes that grew the metal burn the ligands of Ru, Rh or Ir, and none confirms the model's growth from a chloride, or of a silicide or an aluminide.", "Against the tabulated enthalpies of 26 whole reactions of 12 precursors (halides, carbonyls and RuO₄), for each molecule of precursor, the mean absolute error was 1.57 eV (47% of the mean size) in rev-vdW-DF2, 1.59 (47%) in r²SCAN+rVV10, 1.94 (57%) in optB88-vdW and 1.76 (52%) in RPBE. Every one was too far uphill in every method, so the methods' spread doesn't show this error. VASP repeated three of them in all but RPBE, and was a further 0.05 to 0.36 eV uphill (2% to 13% of the error). In rev-vdW-DF2, 93 differences between them of over 0.3 eV (5.1 on average) were 15% off, and 95% had the right sign. So rev-vdW-DF2 missed our pass mark (0.5 eV and 15%). For 3 that burn two precursors' ligands, the mean absolute error was 5.53 eV (8.9% of the mean size) in rev-vdW-DF2, 4.46 (7.1%) in r²SCAN+rVV10, 5.67 (9.1%) in optB88-vdW and 4.88 (7.8%) in RPBE. So rev-vdW-DF2 missed our pass mark (the same).", "Against 15 barriers of small molecules on Ru, Rh, Ir and NiAl, derived from measurements (three are those of functionals that match molecular beams, one of them RPBE), the mean absolute error was 0.41 eV (46% of the mean size) in rev-vdW-DF2, 0.50 (55%) in r²SCAN+rVV10, 0.35 (39%) in optB88-vdW and 0.16 (18%) in RPBE. On average rev-vdW-DF2 put the 7 from the gas 0.56 eV (77%) too low, the 5 splittings on the surface 0.29 eV (31%) too low and the 3 recombinations 0.28 eV (22%) too high. In rev-vdW-DF2, 29 differences between them of over 0.2 eV (0.87 on average) were 58% off, and 86% had the right sign. So rev-vdW-DF2 missed our pass mark (0.2 eV and 25%, with differences under 50% off and 85% right in sign). RPBE met it. Trends between faces are barely tested. No measured case had a halogen, a precursor or a large ligand, or was on Mo or a silicide.", "Against 9 binding energies of H, O and small molecules on Ru, Rh and Ir, derived from measurements, the mean absolute error was 0.33 eV (29% of the mean size) in rev-vdW-DF2, 0.49 (43%) in r²SCAN+rVV10, 0.33 (29%) in optB88-vdW and 0.29 (25%) in RPBE. In rev-vdW-DF2, all of them were too strong. RPBE's error is mostly that of NH₃ and two alkanes, which it binds too weakly or not at all. In rev-vdW-DF2, 7 differences between them of over 0.2 eV (0.61 on average) were 25% off, and 100% had the right sign. So rev-vdW-DF2 missed our pass mark (0.2 eV and 25%, with differences under 50% off and 85% right in sign). Trends between faces are barely tested. No measured case had a halogen, a precursor or a large ligand, or was on Mo or a compound."], "this_network": {"fragments": 39, "steps": {"with a saddle": 46, "with no saddle on their lowest proposed path": 3, "with an estimated top": 6, "dropped, since a fragment of theirs falls apart by itself": 2, "left out for want of a value": 2}, "layers": 6, "left_out": ["MoCl* + H* → Mo* + HCl*", "BH3* + Cl* → BH2* + HCl*"]}, "how_steps_are_given": "Each functional's list is the reaction energy and the barrier (electronic, in eV), and log10 of the rate constant per second at 200, 300 and 400 °C. All are for the bare face, and count from reactants that lie apart, so crowding changes them. A rate is the constant times each reactant's coverage, and a landing's is for one site at its dose's pressure. The bonds and the prefactor are rev-vdW-DF2's, and the prefactor goes with the electronic barrier at 300 °C. The lists of fastest steps rank only scissions, chosen transfers and desorption, and not additions or most other reverse steps, which may be faster.", "cycle": {"simulation": "rev-vdW-DF2's at 375 °C", "outcome": "self-limited growth", "its last cycle's balance for each Mo atom, to two figures, without traces but with side reactions, which an endless supply of gas can make huge": "2300 MoOCl3(g) + 0.6 B2H6(g) + 0.14 BH3(g) → Mo(s) + 1200 MoCl4(g) + 1200 MoO2Cl2(g) + 1.3 BCl3(g) + 2 H2(g)", "doubt": "For its gases to leave at 375 °C, the model's crowding has to weaken their binding: MoO2Cl2's by at least 2.5 eV and MoCl4's by at least 3.2 eV. On a real face they may stay, or react in another way.", "route": "One closed route along that cycle's net flows, for one unit of Mo. Others run beside it, so its net reaction needn't be the balance.", "net": {"reaction": "2 MoOCl3(g) + 2/3 B2H6(g) → Mo(s) + MoO2Cl2(g) + 4/3 BCl3(g) + 2 H2(g)", "electronic energy, and free energy at 200, 300 and 400 °C with each gas at 1 bar, in eV": {"rev-vdW-DF2": [-1.52, -2.3, -2.41, -2.53], "r²SCAN+rVV10": [-1.15, -1.93, -2.05, -2.16], "optB88-vdW": [-1.28, -2.06, -2.17, -2.29], "RPBE": [-1.01, -1.79, -1.9, -2.02]}, "agreement": "The functionals agree on the sign at 300 °C, where they differ by up to 0.51 eV, or 24% of its mean size.", "by_other_methods": {"about": "Enthalpy at 298 K, partly from measurement. The gases and the solid's free atoms are in each method, in Gaussians, with rev-vdW-DF2's vibrations. The atoms condense by their elements' measured enthalpies of sublimation (CRC Handbook, 2000), and a compound forms from its elements in rev-vdW-DF2. It has no spin–orbit coupling, whose lowering of a heavy atom would put deposition further downhill. No rate or simulation uses it. Against the tabulated enthalpies of 12 reductions of gaseous halides and oxides by H₂, the mean absolute error was 0.46 eV (20% of the mean size) in ωB97M-V, 0.55 (23%) in ωB97M(2) and 0.35 (15%) in CCSD(T). So ωB97M-V missed our pass mark (0.5 eV and 15%). On the 26 reactions by which the slabs' methods were checked, the mean absolute error was 0.72 eV (21% of the mean size) in ωB97M-V, 0.85 (25%) in ωB97M(2) and 0.32 (9.4%) in CCSD(T). On the 3 that burn ligands, the mean absolute error was 1.68 eV (2.7% of the mean size) in ωB97M-V, 1.68 (2.7%) in ωB97M(2) and 0.32 (2.1%) in CCSD(T) (on the 1 that gave a value). No scored case had Rh or Ir.", "enthalpy_at_25_°C_eV": {"CCSD(T)": -2.64, "ωB97M-V": -2.52, "ωB97M(2)": -2.28}}}, "doses": [{"dose": "MoOCl3", "sum": "2 MoOCl3(g) + 4/3 B* → Mo(s) + MoO2Cl2(g) + 4/3 BCl3(g)", "steps": [{"step": "MoOCl3(g) → MoOCl3*", "times": "2", "rev-vdW-DF2": [-5.36, 0.0, 3.7, 3.7, 3.7], "r²SCAN+rVV10": [-5.81, 0.0, 3.7, 3.7, 3.7], "optB88-vdW": [-5.28, 0.0, 3.7, 3.7, 3.7], "RPBE": [-3.18, 0.0, 3.7, 3.7, 3.7]}, {"step": "MoOCl3* → MoOCl2* + Cl*, with no saddle by assumption", "times": "2", "note": "Many starts of MoOCl3* fell apart as they relaxed on the learned potential PET-MAD, so the simulation lets it split and rejoin with no saddle, beside any path that has one. DFT didn't test that.", "reaction_energy_eV": {"rev-vdW-DF2": -0.36, "r²SCAN+rVV10": -0.29, "optB88-vdW": -0.4, "RPBE": -0.56}}, {"step": "MoOCl2* → MoOCl* + Cl*", "rev-vdW-DF2": [-0.69, 0.12, 11.1, 11.4, 11.5], "r²SCAN+rVV10": [-0.73, 0.07, 11.7, 11.8, 11.9], "optB88-vdW": [-0.66, 0.14, 11.0, 11.3, 11.4], "RPBE": [-0.65, 0.0, 12.5, 12.5, 12.5], "bonds_at_the_saddle": "Mo–Cl 2.69 Å", "log10_prefactor": 12.5}, {"step": "MoOCl* → MoCl* + O*", "rev-vdW-DF2": [-0.01, 0.5, 7.4, 8.3, 9.0], "r²SCAN+rVV10": [-0.01, 0.54, 7.1, 8.1, 8.7], "optB88-vdW": [-0.03, 0.48, 7.7, 8.6, 9.2], "RPBE": [-0.09, 0.47, 7.7, 8.6, 9.2], "bonds_at_the_saddle": "Mo–O 2.83 Å", "log10_prefactor": 12.8}, {"step": "MoOCl2* + O* → MoO2Cl2*", "note": "In DFT further bonds parted beyond its top.", "rev-vdW-DF2": [0.33, 0.62, 5.9, 7.1, 7.9], "r²SCAN+rVV10": [0.31, 0.66, 5.4, 6.7, 7.5], "optB88-vdW": [0.39, 0.61, 6.0, 7.1, 7.9], "RPBE": [0.53, 0.61, 6.0, 7.1, 7.9], "bonds_at_the_saddle": "Mo–O 2.79 Å", "log10_prefactor": 12.5}, {"step": "MoO2Cl2* → MoO2Cl2(g)", "rev-vdW-DF2": [4.99, 4.99, -34.5, -25.3, -18.9], "r²SCAN+rVV10": [5.57, 5.57, -40.6, -30.4, -23.3], "optB88-vdW": [4.94, 4.94, -33.9, -24.9, -18.6], "RPBE": [2.88, 2.88, -12.0, -6.7, -3.1], "log10_prefactor": 18.6}, {"step": "MoCl* → Mo* + Cl*", "rev-vdW-DF2": [-0.3, 0.09, 11.7, 11.9, 12.0], "r²SCAN+rVV10": [-0.32, 0.08, 11.8, 12.0, 12.1], "optB88-vdW": [-0.28, 0.09, 11.7, 11.9, 12.0], "RPBE": [-0.19, 0.14, 11.2, 11.5, 11.6], "bonds_at_the_saddle": "Mo–Cl 2.72 Å", "log10_prefactor": 12.7}, {"step": "Cl* + B* → BCl*", "times": "4/3", "rev-vdW-DF2": [0.71, 1.08, 1.5, 3.5, 4.9], "r²SCAN+rVV10": [0.87, 1.18, 0.4, 2.6, 4.2], "optB88-vdW": [0.68, 1.11, 1.2, 3.3, 4.7], "RPBE": [0.43, 1.07, 1.7, 3.6, 5.0], "bonds_at_the_saddle": "B–Cl 2.20 Å", "log10_prefactor": 13.0}, {"step": "BCl* + Cl* → BCl2*", "times": "4/3", "rev-vdW-DF2": [1.14, 1.2, -0.2, 2.0, 3.5], "r²SCAN+rVV10": [1.24, 1.3, -1.3, 1.1, 2.8], "optB88-vdW": [1.17, 1.22, -0.5, 1.8, 3.4], "RPBE": [1.27, 1.33, -1.6, 0.9, 2.6], "bonds_at_the_saddle": "B–Cl 2.18 Å", "log10_prefactor": 12.5}, {"step": "BCl2* + Cl* → BCl3*", "times": "4/3", "rev-vdW-DF2": [0.98, 1.06, 1.7, 3.7, 5.1], "r²SCAN+rVV10": [1.07, 1.15, 0.8, 2.9, 4.4], "optB88-vdW": [0.96, 1.04, 2.0, 3.9, 5.2], "RPBE": [0.86, 0.97, 2.7, 4.5, 5.8], "bonds_at_the_saddle": "Cl–B 2.14 Å", "log10_prefactor": 13.0}, {"step": "BCl3* → BCl3(g)", "times": "4/3", "rev-vdW-DF2": [2.15, 2.15, -5.8, -1.9, 0.7], "r²SCAN+rVV10": [2.38, 2.38, -8.2, -4.0, -1.0], "optB88-vdW": [2.1, 2.1, -5.2, -1.5, 1.1], "RPBE": [0.96, 0.96, 6.9, 8.5, 9.6], "log10_prefactor": 17.0}, {"step": "Mo* → Mo(s)", "reaction_energy_eV": {"rev-vdW-DF2": -1.12, "r²SCAN+rVV10": -1.18, "optB88-vdW": -1.03, "RPBE": -0.99}}]}, {"dose": "B2H6", "sum": "2/3 B2H6(g) → 2 H2(g) + 4/3 B*", "steps": [{"step": "B2H6(g) → 2 BH3*", "times": "2/3", "rev-vdW-DF2": [-3.9, 0.0, 5.2, 5.1, 5.1], "r²SCAN+rVV10": [-4.21, 0.0, 5.2, 5.1, 5.1], "optB88-vdW": [-3.69, 0.0, 5.2, 5.1, 5.1], "RPBE": [-2.94, 0.0, 5.2, 5.1, 5.1]}, {"step": "BH3* → BH2* + H*", "times": "4/3", "rev-vdW-DF2": [-0.2, 0.4, 10.1, 10.7, 11.2], "r²SCAN+rVV10": [-0.29, 0.36, 10.5, 11.1, 11.5], "optB88-vdW": [-0.17, 0.42, 9.8, 10.5, 11.0], "RPBE": [-0.19, 0.35, 10.6, 11.1, 11.5], "bonds_at_the_saddle": "B–H 1.78 Å", "log10_prefactor": 14.2}, {"step": "BH2* → BH* + H*", "times": "4/3", "rev-vdW-DF2": [0.1, 0.41, 9.3, 10.0, 10.5], "r²SCAN+rVV10": [0.04, 0.4, 9.4, 10.1, 10.5], "optB88-vdW": [0.12, 0.42, 9.2, 9.9, 10.4], "RPBE": [0.12, 0.38, 9.6, 10.3, 10.7], "bonds_at_the_saddle": "B–H 1.79 Å", "log10_prefactor": 13.6}, {"step": "BH* → B* + H*", "times": "4/3", "rev-vdW-DF2": [-0.02, 0.42, 8.9, 9.6, 10.1], "r²SCAN+rVV10": [-0.08, 0.39, 9.2, 9.9, 10.3], "optB88-vdW": [0.0, 0.47, 8.4, 9.2, 9.7], "RPBE": [0.01, 0.44, 8.7, 9.4, 9.9], "bonds_at_the_saddle": "B–H 1.79 Å", "log10_prefactor": 13.3}, {"step": "2 H* → H2*, with no saddle by assumption", "times": "2", "note": "Many starts of H2* fell apart as they relaxed on the learned potential PET-MAD, so the simulation lets it split and rejoin with no saddle, beside any path that has one. DFT didn't test that.", "reaction_energy_eV": {"rev-vdW-DF2": 1.01, "r²SCAN+rVV10": 1.13, "optB88-vdW": 0.99, "RPBE": 0.95}}, {"step": "H2* → H2(g)", "times": "2", "rev-vdW-DF2": [0.4, 0.4, 10.5, 11.1, 11.6], "r²SCAN+rVV10": [0.49, 0.49, 9.5, 10.3, 10.9], "optB88-vdW": [0.35, 0.35, 11.0, 11.6, 11.9], "RPBE": [0.21, 0.21, 12.6, 12.8, 13.0], "log10_prefactor": 14.7}]}]}, "competing_reactions": {"fastest_steps_of_each_reactant_and_ligand": {"MoOCl3*": [{"step": "MoOCl3* → MoOCl2* + Cl*, with no saddle by assumption", "values": "as above"}, {"step": "MoOCl3* → MoOCl2* + Cl*", "rev-vdW-DF2": [-0.36, 0.2, 10.3, 10.6, 10.9], "r²SCAN+rVV10": [-0.29, 0.24, 9.9, 10.3, 10.6], "optB88-vdW": [-0.4, 0.18, 10.5, 10.9, 11.1], "RPBE": [-0.56, 0.17, 10.6, 10.9, 11.1], "bonds_at_the_saddle": "Mo–Cl 3.12 Å", "log10_prefactor": 12.4}, {"step": "MoOCl3* → MoCl3* + O*", "note": "In DFT further bonds parted beyond its top.", "rev-vdW-DF2": [0.12, 0.57, 6.6, 7.6, 8.4], "r²SCAN+rVV10": [0.18, 0.62, 6.0, 7.2, 8.0], "optB88-vdW": [0.08, 0.53, 7.0, 8.0, 8.7], "RPBE": [-0.21, 0.46, 7.8, 8.6, 9.2], "bonds_at_the_saddle": "Mo–O 2.72 Å", "log10_prefactor": 12.6}, {"step": "MoOCl3* → MoOCl3(g)", "rev-vdW-DF2": [5.36, 5.36, -37.1, -27.3, -20.4], "r²SCAN+rVV10": [5.81, 5.81, -41.9, -31.3, -23.8], "optB88-vdW": [5.28, 5.28, -36.2, -26.6, -19.8], "RPBE": [3.18, 3.18, -13.8, -8.1, -4.1], "log10_prefactor": 19.8}], "BH3*": [{"step": "BH3* → BH2* + H*", "values": "as above"}, {"step": "BH3* → BH3(g)", "rev-vdW-DF2": [2.97, 2.97, -14.5, -9.0, -5.2], "r²SCAN+rVV10": [3.18, 3.18, -16.7, -10.9, -6.8], "optB88-vdW": [2.81, 2.81, -12.8, -7.6, -4.0], "RPBE": [2.44, 2.44, -8.8, -4.4, -1.3], "log10_prefactor": 17.1}]}, "the_precursor_alone": {"about": "One dose and purge of the precursor on the clean face at 400 °C, in rev-vdW-DF2's simulation.", "gases_given_off_less_taken_up_per_nm2": {"MoOCl3(g)": -42000, "MoCl4(g)": 21000, "MoO2Cl2(g)": 21000, "MoOCl4(g)": 1.0, "MoOCl2(g)": 0.3, "MoCl3(g)": 0.089}, "left_on_each_nm2": {"O*": 8.6, "Cl*": 4.0}, "doubt": "For its gases to leave at 400 °C, the model's crowding has to weaken their binding: MoCl4's by at least 3.1 eV, MoO2Cl2's by at least 2.4 eV, MoOCl4's by at least 3.6 eV and MoOCl2's by at least 2.4 eV. On a real face they may stay, or react in another way.", "one_of_its_routes": "MoOCl3(g) → 1/2 MoCl4(g) + 1/2 MoO2Cl2(g)", "steps": [{"step": "MoOCl3(g) → MoOCl3*", "values": "as above"}, {"step": "MoOCl3* → MoOCl2* + Cl*, with no saddle by assumption", "times": "1/2", "values": "as above"}, {"step": "MoOCl3* + Cl* → MoOCl4*", "times": "1/2", "rev-vdW-DF2": [1.06, 1.06, 1.4, 3.3, 4.7], "r²SCAN+rVV10": [1.11, 1.11, 0.9, 3.0, 4.4], "optB88-vdW": [1.06, 1.06, 1.3, 3.3, 4.7], "RPBE": [0.89, 0.89, 3.2, 4.9, 6.0], "bonds_at_the_saddle": "Mo–Cl 2.58 Å", "log10_prefactor": 12.7}, {"step": "MoOCl4* → MoCl4* + O*", "times": "1/2", "note": "In DFT further bonds parted beyond its top.", "rev-vdW-DF2": [-1.16, 0.16, 10.8, 11.0, 11.2], "r²SCAN+rVV10": [-1.18, 0.18, 10.5, 10.8, 11.0], "optB88-vdW": [-1.22, 0.12, 11.1, 11.4, 11.5], "RPBE": [-1.12, 0.12, 11.1, 11.3, 11.5], "bonds_at_the_saddle": "Mo–O 2.56 Å", "log10_prefactor": 12.4}, {"step": "MoCl4* → MoCl4(g)", "times": "1/2", "rev-vdW-DF2": [5.74, 5.74, -42.1, -31.6, -24.3], "r²SCAN+rVV10": [5.91, 5.91, -43.9, -33.1, -25.5], "optB88-vdW": [5.64, 5.64, -41.0, -30.7, -23.5], "RPBE": [3.59, 3.59, -19.2, -12.7, -8.2], "log10_prefactor": 18.9}, {"step": "MoOCl2* + O* → MoO2Cl2*", "times": "1/2", "values": "as above"}, {"step": "MoO2Cl2* → MoO2Cl2(g)", "times": "1/2", "values": "as above"}]}, "by_thermodynamics": {"about": "Each reactant's most favourable overall reaction by itself or with the film, whatever its rate, among the calculated solids and this network's gases, by rev-vdW-DF2's free energy at 300 °C.", "MoOCl3": {"reaction": "Mo(s) + MoOCl3(g) → 3/2 MoCl2(s) + 1/2 MoO2(s)", "electronic energy, and free energy at 200, 300 and 400 °C with each gas at 1 bar, in eV": {"rev-vdW-DF2": [-2.56, -1.25, -0.99, -0.74], "r²SCAN+rVV10": [-2.8, -1.49, -1.23, -0.97], "optB88-vdW": [-2.76, -1.45, -1.2, -0.94], "RPBE": [-0.93, 0.38, 0.64, 0.9]}, "agreement": "The functionals disagree on the sign at 300 °C, where they differ by up to 1.87 eV, or 184% of its mean size."}, "B2H6": {"reaction": "2 Mo(s) + B2H6(g) → 2 MoB(s) + 3 H2(g)", "electronic energy, and free energy at 200, 300 and 400 °C with each gas at 1 bar, in eV": {"rev-vdW-DF2": [-2.15, -3.48, -3.68, -3.89], "r²SCAN+rVV10": [-2.09, -3.41, -3.61, -3.82], "optB88-vdW": [-1.77, -3.1, -3.3, -3.51], "RPBE": [-1.76, -3.09, -3.29, -3.5]}, "agreement": "The functionals agree on the sign at 300 °C, where they differ by up to 0.39 eV, or 11% of its mean size."}}, "decomposition_in_the_gas": {"method": "Single points in Gaussian bases in our DFT code, on PBE0-D3(BJ) structures, for the single steps that a search with the learned potential OrbMol-v2 found likeliest. Saddles have transition-state theory's rates, and bonds that break without one a ceiling, from rejoining at every collision. The rates are for 10 Pa of the vapour in 100 Pa of N2, and are forward ones alone, so less is lost where the products rejoin. Surfaces, chains and routes of several steps aren't counted, and can be far faster. Against 5 measured rates of silanes' and aluminium alkyls' eliminations at high pressure, the rates were off by a mean factor of 18.1 in ωB97M-V, 19.8 in PBE0-D3(BJ) and 86.0 in r²SCAN-D4. As free-energy barriers, in ωB97M-V, 8 differences between them of over 0.2 eV (0.68 on average) were 29% off, and 100% had the right sign. So ωB97M-V missed our pass mark (tenfold, with differences under 50% off and 85% right in sign). No transition metal's rate was checked, nor the slowing at low pressure. These rates aren't in the simulation.", "MoOCl3": {"fastest_at_400_°C": "MoOCl3 → MoOCl2 + Cl", "doubts": ["Some of these results are doubtful; see the notes after them."], "log10 of a ceiling on the calculated channels' forward rate per second at 200, 300 and 400 °C": {"ωB97M-V": [-18.6, -13.0, -9.1], "PBE0-D3(BJ)": [-19.8, -13.9, -9.9], "r²SCAN-D4": [-22.2, -15.8, -11.4], "ωB97M(2)": [-19.8, -13.9, -9.8], "CCSD(T)": [-18.5, -12.8, -9.0]}, "notes_on_the_results": {"doubts": ["The splitting of Mo2O2Cl6 isn't counted as decomposition. In ωB97M-V, 31.3% of the formula units in 10 Pa are single MoOCl3 at 100 °C, and 100% at 400 °C. The total lacks their reactions with each other, and the oligomers' own channels."]}}, "B2H6": {"fastest_at_400_°C": "BH3 → BH + H2", "doubts": ["These are the rates of the route through single BH3 alone, and neither the vapour's rate nor a ceiling on it: at 300 °C it's mostly oligomers, which may decompose far faster by themselves.", "The splitting of B2H6 isn't counted as decomposition. In ωB97M-V, under 0.1% of the formula units in 10 Pa are single BH3 at 100 °C, and 12.3% at 400 °C. The total lacks their reactions with each other, and the oligomers' own channels."], "log10 of the calculated channels' forward rate per second at 200, 300 and 400 °C": {"ωB97M-V": [-31.9, -23.5, -17.6], "PBE0-D3(BJ)": [-34.6, -25.7, -19.4], "r²SCAN-D4": [-33.9, -25.1, -19.0], "ωB97M(2)": [-32.9, -24.3, -18.2], "CCSD(T)": [-30.6, -22.4, -16.6]}}}}, "simulated_growth": {"about": "Simulated every 25 °C. Growth is the metal's atoms a nm² in the last cycle, and counts from 0.15. It's unlimited, as in chemical vapour deposition, if it's over 30 or if a dose of the precursor by itself still deposits over a quarter as much after 200 to 1,900 s of it, on the shared steps, which lack any traps or routes that this cycle's add. That deposit may then still be changing, by tenfold or more. What one reactant deposits otherwise is named at about that share, and etching is a net loss of the metal. Such rates assume an endless supply of gas. Self-limited growth needn't be saturated, since the cycle may clear the residues that stop a reactant by itself. A window is where growth is self-limited, the metal's share of the deposit is within 9 at.% of the film's, the precursor doesn't go on depositing with its residues, and no foreign solid is named. One is named only if it's favoured at the end of every dose (in unlimited growth, of the precursor's), among the elements and the incomplete set of compounds, nearly all binary, that were calculated. The face also has to hold over one atom a nm² of each of its foreign elements, even if only in whole ligands, so a solid may be favoured within a window too. Of several, the one that gains most for each of its atoms is named, though another may be more stable. Wherever growth passed those tests as self-limited, up to five cycles were also run with the precursor's dose 100 times as long, and likewise with that of any co-reactant with Al or Zn. The precursor's part of a deposit is its metal, and that co-reactant's is all the rest. Unless that part was then under 4.5 atoms a nm², or under 7.5 times the usual growth, whole runs followed with the dose 10 and 100 times as long, and one that swings gives its mean. A rise from one length to the next is steep if each usual dose's length adds over 0.15 atoms a nm², and over a quarter of the usual growth. Growth doesn't count as self-limited where that part passes 45 atoms a nm² (80 for the precursor on a metal, with a co-reactant of Si or B, or with one of Al or Zn where the precursor alone deposits under 0.15) with or after a steep rise, even if it then levels off. Where the hundredfold dose gave under 45, but over 13.5 and over 22.5 times the usual growth, a dose 1,000 times as long was run too, which counts only if its own rise is steep. All those runs start from the clean face, which a longer dose can poison sooner, so a rise can be missed. The amounts are given up to 400 °C, and not for the further runs. All four functionals put every checked deposition from a halide, a carbonyl or RuO4 too far uphill, by about half of its enthalpy's mean size, so a lack of growth, or etching, may be false even where they agree.", "doubt": "MoCl3 or MoCl4 or MoOCl2 leaves as fast as its vapour pressure in the model allows at 300 °C in rev-vdW-DF2; 50 to 150 and 350 to 375 °C in optB88-vdW. That rate is an upper bound, and the pressure can be several powers of ten off, so any etching, onset or end of growth there is unsure. Whether rev-vdW-DF2 has a window rests on which adsorbates are assumed to crowd each other.", "rev-vdW-DF2": {"outcomes": {"50 to 75 °C": "no growth of Mo, with solid MoB2 favoured", "100 to 150 °C": "self-limited growth, with solid MoB2 favoured", "175 to 250 °C": "self-limited growth, with solid MoB favoured", "275 to 325 °C": "self-limited growth, with solid B2O3 favoured", "350 to 650 °C": "self-limited growth"}, "°C": [100, 150, 200, 250, 300, 350, 400], "Mo in a cycle": [15, 19, 19, 19], "Mo from the precursor alone": [0, 0, 0.0059, 0.13, 0.14, 0.14, 0.18], "at_75_°C_where_the_cycles_give_no_growth": {"left_on_each_nm2": {"H*": 14, "B*": 12, "BCl*": 8.6, "BCl2*": 2.7}, "most_limiting_step": "BCl2* + Cl* → BCl3*, in the dose and purge of B2H6. Its barrier on the bare face is 1.06 eV. Made ten times faster both ways, it raises the growth a few cycles later from 0.037 to 0.059, the most of 1 tried that pile up no residue. Over the last 20 of 200 more cycles the mean growth is 0.065 with that haste, and 0.033 without."}}, "r²SCAN+rVV10": {"outcomes": {"50 to 100 °C": "no growth of Mo, with solid MoB2 favoured", "125 to 175 °C": "no growth of Mo, with solid B6O favoured", "200 °C": "self-limited growth, with solid MoB2 favoured", "225 °C": "self-limited growth, with solid B2O3 favoured", "250 to 650 °C": "no growth of Mo, with solid B favoured"}, "°C": [100, 150, 200, 250, 300, 350, 400], "Mo in a cycle": [0.014, 0, 0, 0, 0, 0], "Mo from the precursor alone": [0, 0, 0, 0, 0, 0, 0], "at_175_°C_where_the_cycles_give_no_growth": {"left_on_each_nm2": {"B*": 24, "O*": 14, "H*": 2.3}}}, "optB88-vdW": {"outcomes": {"50 to 75 °C": "no growth of Mo, with solid MoB2 favoured", "100 to 150 °C": "self-limited growth, with solid MoB2 favoured", "175 to 225 °C": "self-limited growth, with solid MoB favoured", "250 to 300 °C": "self-limited growth, with solid B2O3 favoured", "325 to 600 °C": "self-limited growth", "625 °C": "self-limited growth, with solid MoO2 favoured", "650 °C": "self-limited growth"}, "°C": [100, 150, 200, 250, 300, 350, 400], "Mo in a cycle": [17, 19, 19, 19], "Mo from the precursor alone": [0, 0.0054, 0.0056, 0.067, 0.069, 0.081, 0.076], "at_75_°C_where_the_cycles_give_no_growth": {"left_on_each_nm2": {"B*": 14, "H*": 9.8, "BCl*": 9.1, "MoCl4*": 3.4}, "most_limiting_step": "BCl2* + Cl* → BCl3*, in the dose and purge of B2H6. Its barrier on the bare face is 1.04 eV. Made ten times faster both ways, it raises the growth a few cycles later from 0.025 to 0.038, the most of 1 tried that pile up no residue. Over the last 20 of 200 more cycles the mean growth is 0.038 with that haste, and 0.022 without."}}, "RPBE": {"outcomes": {"50 °C": "no growth of Mo, with solid MoB favoured", "75 to 150 °C": "self-limited growth, with solid MoB favoured", "175 to 475 °C": "self-limited growth", "500 to 650 °C": "etching"}, "°C": [100, 150, 200, 250, 300, 350, 400], "Mo in a cycle": [18, 19, 19, 18, 17], "Mo from the precursor alone": [0, 0, 0, 0, 0, 0, -2.0], "atoms a nm² in a cycle with longer doses of MoOCl3": {"75 °C": {"times as long": [1, 100], "Mo": [0.2, 0.48, 6.8]}, "100 °C": {"times as long": [1, 100, 1000], "Mo": [2.8, 18, 18]}, "125 °C": {"times as long": [1, 100], "Mo": [2.1, 18, 18]}}, "at_50_°C_where_the_cycles_give_no_growth": {"left_on_each_nm2": {"B*": 23, "Cl*": 5.5, "H*": 5.2, "O*": 2.1}}}, "rev-vdW-DF2, if every adsorbate crowds every other": {"50 to 475 °C": "no growth of Mo, with solid B2O3 favoured", "500 °C": "self-limited growth", "525 to 650 °C": "no growth of Mo, with solid MoB2 favoured"}, "rev-vdW-DF2, if a metal atom can join or leave the film with one halogen, as at a kink": {"50 to 75 °C": "no growth of Mo, with solid MoB2 favoured", "100 to 150 °C": "self-limited growth, with solid MoB2 favoured", "175 to 250 °C": "self-limited growth, with solid MoB favoured", "275 to 325 °C": "self-limited growth, with solid B2O3 favoured", "350 to 650 °C": "self-limited growth"}}, "one_simulated_cycle": {"about": "Cycle 4 of rev-vdW-DF2's simulation at 375 °C, on each nm². Only the largest amounts are given.", "doses": [{"dose": "MoOCl3", "gases_given_off_less_taken_up": {"MoOCl3(g)": -44000, "MoO2Cl2(g)": 22000, "MoCl4(g)": 22000, "BCl3(g)": 24, "MoOCl4(g)": 0.74, "MoOCl2(g)": 0.21, "MoCl3(g)": 0.06}, "left_after_its_purge": {"O*": 8.5, "Cl*": 4.0}}, {"dose": "B2H6", "gases_given_off_less_taken_up": {"H2(g)": 38, "B2H6(g)": -12, "BH3(g)": -2.7, "BCl3(g)": 0.94, "BHCl2(g)": 0.56, "BH2Cl(g)": 0.012}, "left_after_its_purge": {"B*": 24, "O*": 8.5}}]}, "simulated_window_up_to_400_°C": {"rev-vdW-DF2": "350 to 400 °C", "r²SCAN+rVV10": "none", "optB88-vdW": "325 to 400 °C", "RPBE": "175 to 400 °C", "agreement": "The functionals disagree on whether there is one.", "rev-vdW-DF2, if every adsorbate crowds every other": "none", "rev-vdW-DF2, if the steps whose tops weren't found have no barrier": "350 to 400 °C", "rev-vdW-DF2, if a metal atom can join or leave the film with one halogen, as at a kink": "350 to 400 °C", "solids_within_a_cycle": "At 375 °C rev-vdW-DF2 favours solid B after B2H6, by 2.80 eV an atom. The model keeps such atoms on top, for another dose to remove, so a real film may be less pure, or that solid.", "self-limited growth, without the window's other conditions": {"rev-vdW-DF2": "100 to 400 °C", "r²SCAN+rVV10": "200 to 225 °C", "optB88-vdW": "100 to 400 °C", "RPBE": "75 to 400 °C"}}}